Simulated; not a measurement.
{"formula": "AlPO4", "space_group": "C222_1", "property": "Seebeck coefficient against doping and temperature", "of": {"carriers": "electrons"}, "method": {"name": "Boltzmann equation at a constant relaxation time, on HSE06's bands with spin–orbit coupling, as our own script fitted them to its levels and r²SCAN's", "program": "The DFT code and BoltzTraP2 26.3.1", "known_error": "In our only tests with gaps over 1 eV in r²SCAN, on three oxides and TiCoSb, whose gaps reach 2.2 eV, it fell short of all 14 measured coefficients, typically by a third."}, "notes": ["BoltzTraP2 interpolated the bands from 153 k-points that symmetry leaves distinct, and misses further points near the edges by about 1 meV.", "Each mass is that of one parabolic band with as many electrons and the same conductivity or Seebeck coefficient.", "The values without an axis are for grains of all orientations side by side.", "While one sign of carrier conducts, the coefficient depends on how the relaxation time changes with energy, and not on its length. The second set of values has scattering in proportion to the density of states, which in doped crystals missed measurements by more, nearly always falling short, and sometimes had the wrong sign.", "The highest power factor is sought among the dopings of 10¹⁷ to 10²¹ per cm³ that give the coefficient the carriers' own sign, and leave the Fermi level within 0.5 eV of the gap.", "Doping only moves the Fermi level in the static crystal's bands, which is crude at 10²¹ per cm³. Phonon drag and polarons are left out, and whether the crystal can be so doped or so heated isn't calculated.", "The remaining notes are on the crystal's structure and ground state.", "The gap in r²SCAN is typically 20 to 30% too narrow, by our tests."], "caution": "Some of these results are doubtful; see the notes after them.", "structure": {"cell": {"a": 7.096, "b": 7.111, "c": 6.996}, "sites": [["Al", "4a", 0.1974, 0, 0], ["P", "4b", 0, 0.3043, 0.25], ["O", "8c", 0.0541, 0.1828, 0.0784], ["O", "8c", 0.1662, 0.4286, 0.3067]], "relaxed_in": "r²SCAN", "starting_structure": "a calculated one from the Materials Project"}, "values": {"net_doping_per_cm3": [1e+18, 1e+19, 1e+20, 1e+21], "seebeck_coefficient_microvolt_per_K": {"300 K": [-415, -224, -74, null], "600 K": [-505, -309, -132, null], "900 K": [-558, -361, -176, null]}, "seebeck_coefficient_with_scattering_by_density_of_states_microvolt_per_K": {"300 K": [-367, -181, -50, null], "600 K": [-458, -264, -97, null], "900 K": [-510, -314, -134, null]}, "seebeck_coefficient_by_axis_microvolt_per_K": {"a": {"300 K": [-415, -224, -74, null], "600 K": [-505, -309, -132, null], "900 K": [-558, -361, -175, null]}, "b": {"300 K": [-415, -224, -74, null], "600 K": [-505, -309, -132, null], "900 K": [-558, -361, -175, null]}, "c": {"300 K": [-416, -224, -74, null], "600 K": [-505, -309, -132, null], "900 K": [-559, -362, -176, null]}}, "conductivity_over_relaxation_time_1e18_per_ohm_m_s": {"300 K": [0.051, 0.51, 5.0, null], "600 K": [0.05, 0.5, 4.9, null], "900 K": [0.049, 0.49, 4.9, null]}, "conductivity_over_relaxation_time_by_axis_1e18_per_ohm_m_s": {"a": {"300 K": [0.051, 0.51, 5.0, null], "600 K": [0.05, 0.5, 4.9, null], "900 K": [0.049, 0.49, 4.8, null]}, "b": {"300 K": [0.051, 0.51, 4.9, null], "600 K": [0.05, 0.5, 4.9, null], "900 K": [0.049, 0.49, 4.8, null]}, "c": {"300 K": [0.052, 0.52, 5.0, null], "600 K": [0.051, 0.51, 5.0, null], "900 K": [0.05, 0.5, 4.9, null]}}, "fermi_level_above_the_conduction_band_bottom_eV": {"300 K": [-0.06, 0.01, 0.14, null], "600 K": [-0.17, -0.05, 0.12, null], "900 K": [-0.31, -0.13, 0.1, null]}, "conductivity_mass_in_electron_masses": {"300 K": [0.55, 0.55, 0.57, null], "600 K": [0.56, 0.56, 0.57, null], "900 K": [0.57, 0.57, 0.58, null]}, "seebeck_mass_in_electron_masses": {"300 K": [0.55, 0.55, 0.55, null], "600 K": [0.55, 0.55, 0.55, null], "900 K": [0.55, 0.55, 0.56, null]}, "highest_power_factor_over_relaxation_time_1e10_W_per_m_K2_s": {"300 K": 3.1, "600 K": 8.6, "900 K": 16}, "doping_at_that_power_factor_per_cm3": {"300 K": 4e+19, "600 K": 1e+20, "900 K": 2e+20}, "seebeck_coefficient_at_that_power_factor_microvolt_per_K": {"300 K": -131, "600 K": -132, "900 K": -131}, "gap_of_these_bands_eV": 7.46}, "ground_state": {"method": "r²SCAN", "program": "dft", "energy_above_hull_meV_per_atom": 8, "magnetic_order": "none"}, "notes_on_the_results": {"notes": ["The bands are r²SCAN's, corrected by a fit to HSE06's own levels at 60 k-points. Near the edges the fit misses a point that is left out of it by about 1 meV, on average.", "The bands have a gap of 7.46 eV, against a gap of 6.31 eV in r²SCAN with spin–orbit coupling.", "Within 0.3 eV of their bottom, the conduction bands have minima at Γ (one valley).", "A null Seebeck coefficient at one doping is where the Fermi level would lie over 0.5 eV beyond the gap, which wasn't calculated.", "The remaining notes are on the crystal's structure and ground state.", "The crystal lies 8 meV per atom above another structure of this formula, a measured one (COD 9010367) in space group P3_121."]}, "run_times": {"this_property": ["r²SCAN+SOC single point with band energies, 5 runs (12 atoms, 72 k-points): from 9 s (bands at 7 k-points) to 43 s (bands at 50 k-points) on 16 vCPUs (Intel Xeon), summing to 1.8 min.", "Gaussian-process model of a hybrid's correction to the bands, 3 runs: 1 to 2 s each on 4 vCPUs (AMD EPYC), summing to 5 s.", "HSE06+SOC single point with band energies, 2 runs (12 atoms, 32 k-points, light settings): 2.0 min (bands at 20 k-points) and 3.2 min (bands at 28 k-points) on 16 vCPUs (Intel Xeon).", "BoltzTraP2, band interpolation and Boltzmann transport (12 atoms, 14 bands, 153 irreducible k-points): 5 s on 4 vCPUs (AMD EPYC).", "BoltzTraP2, band interpolation and search for valleys (12 atoms, 14 bands, 153 irreducible k-points): 3 s on 4 vCPUs (AMD EPYC).", "Together these used 1.9 vCPU-hours."]}}